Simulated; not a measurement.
{"formula": "Ba2Au2Sn", "space_group": "C2/c", "property": "orbital make-up of the electronic states", "method": {"name": "r²SCAN, with Löwdin's projections of the states", "program": "our DFT code", "known_error": "In our tests on 61 crystals, our DFT code and VASP agreed within 0.05 eV on a centre and 1 point on a share nine times in ten, but another choice of orbitals often changes a share by 10 to 60% of itself, and typically moves a centre by 0.1 eV, or by 0.3 for an early metal's d and 0.7 for a metal's p."}, "notes": ["Our DFT code projects the states on free atoms' orbitals, made orthogonal by Löwdin's method, and our own script averages over energy, so counts and shares are approximate.", "A shell's centre is the mean energy of the middle 80% of its filled states, over all its element's atoms, and its marks are the means around their 10% and 90% points. Its count includes its share of the bonds, so a formally empty shell has one too.", "Energies are from the Fermi level, and states are counted down to −12 eV, or −17 for Ba 5p, Sn 5s and Sn 5p. A shell may have gaps between its marks, so its centre is a mean and needn't be a level. Weight in a distant band can pull a mark far out, and the centre too.", "Densities of states are of both spins, and are converged to about 5%, except beside narrow peaks and in dips. Those at the Fermi level are averaged over about 0.1 eV, so beside a steep edge they take in its tail.", "The rest of the states lies in shells that aren't named, such as most elements' outer s, or in no orbital, as between the atoms. Most metals' empty p shells aren't projected on, so their neighbours' counts and shares take in part of that weight.", "The empty d shell of Ba is projected on for the shares, and not for the counts.", "The d shell of Ba is wide enough to take in part of the neighbours' states, so its weight at the Fermi level can be too high.", "These states are calculated without spin–orbit coupling, which would split Au 5d, Ba 5p and Sn 5p."], "values": {"filled_shells": {"Ba 5p": {"electrons_per_atom": 6.0, "centre_eV": -14.17, "lower_mark_eV": -14.5, "upper_mark_eV": -13.9}, "Au 5d": {"electrons_per_atom": 9.8, "centre_eV": -4.59, "lower_mark_eV": -5.3, "upper_mark_eV": -3.8}, "Sn 5s": {"electrons_per_atom": 1.7, "centre_eV": -7.07, "lower_mark_eV": -8.1, "upper_mark_eV": -3.1}, "Sn 5p": {"electrons_per_atom": 3.8, "centre_eV": -1.9, "lower_mark_eV": -5.1, "upper_mark_eV": -0.4}}, "states_at_the_fermi_level_per_eV_per_atom": 0.2, "mean_states_per_eV_per_atom_in_ranges_from_the_fermi_level": {"−1.5 to 0 eV": 0.47, "−0.3 to 0 eV": 0.21, "0 to 0.3 eV": 0.4, "0 to 1.5 eV": 0.67}, "shares_at_the_fermi_level_percent": {"Ba 5d": 45, "Sn 5p": 24, "Au 5d": 7, "Sn 5s": 2, "the rest": 22}, "states_at_the_fermi_level_per_eV_per_atom_of_its_element": {"Ba 5d": 0.22, "Au 5d": 0.035, "Sn 5s": 0.019, "Sn 5p": 0.23}}, "structure": {"cell": {"a": 11.145, "b": 6.258, "c": 9.025, "beta": 105.9}, "sites": [["Ba", "8f", 0.1493, 0.1469, 0.1489], ["Au", "8f", 0.1387, 0.3693, 0.4876], ["Sn", "4e", 0, 0.6572, 0.25]], "relaxed_in": "r²SCAN", "starting_structure": "a calculated one from the Alexandria database"}, "ground_state": {"method": "r²SCAN", "program": "our DFT code", "energy_above_hull_meV_per_atom": 38, "magnetic_order": "none"}, "notes_on_the_results": {"notes": ["Within 1.5 eV of the Fermi level the density of states, per eV and atom and averaged over about 0.1 eV, is highest (0.95) at +1.05 eV. Within 1.5 eV of the Fermi level it is lowest (0.17) at −0.10 eV.", "The remaining notes are on the crystal's structure and ground state.", "Another structure of this formula, one from Alexandria in space group Immm, lies 9 meV per atom below the crystal."]}, "run_times": {"this_property": ["Our DFT code, r²SCAN single point with density of states, 2 runs (10 atoms, 196 k-points, 1,152-point k-mesh for the density of states): 44 to 58 s each on 16 vCPUs (AMD EPYC).", "Of these, the runs added for the analysis of the shells (methods run: r²SCAN) used 12 vCPU-minutes.", "Of these, the runs added for the analysis of the Fermi level (methods run: r²SCAN) used 15 vCPU-minutes.", "A calculation may also rest on runs that weren't added for it."]}}